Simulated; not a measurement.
{"formula": "C13H17NO2Se", "space_group": "P-1", "property": "electric field gradients and quadrupole couplings", "method": {"name": "r²SCAN+rVV10", "program": "dft", "known_error": "In our tests on 74 crystals, 83 quadrupole couplings of various elements lay typically 10% from the measured ones, and within 25% four times in five, though small ones can be far off."}, "notes": ["The gradients are for atoms at rest. Vzz is the tensor's principal value of largest size. A coupling is the size of eQVzz/h, for the isotope's tabulated quadrupole moment Q (Stone, IAEA, INDC(NDS)-0833, 2021). A site's number counts its element's sites in the structure's order.", "Our tests had no ²H, and no ¹⁴N in a molecule. Where water or a CH₃, NH₃ or NH₄ group turns, a measured coupling is an average, and can be far smaller.", "The remaining notes are on the crystal's structure and ground state.", "In a crystal of molecules, the gap in r²SCAN+rVV10 was typically 35 to 45% narrower than by G₀W₀ in our tests."], "caution": "Some of these results are doubtful; see the notes after them.", "structure": {"cell": {"a": 8.604, "b": 9.144, "c": 9.797, "alpha": 105.63, "beta": 107.25, "gamma": 108.01}, "sites": [["C", "2i", -0.0124, 0.2177, 0.2234], ["C", "2i", 0.0342, 0.0782, 0.258], ["C", "2i", 0.1053, 0.2278, 0.8477], ["C", "2i", 0.1311, 0.3895, 0.3436], ["C", "2i", 0.1957, 0.8051, 0.776], ["C", "2i", 0.2131, 0.5324, 0.0015], ["C", "2i", 0.2205, 0.101, 0.267], ["C", "2i", 0.2372, 0.3848, 0.9822], ["C", "2i", 0.3418, 0.6834, 0.1217], ["C", "2i", 0.3923, 0.3915, 0.0892], ["C", "2i", 0.4743, 0.792, 0.5744], ["C", "2i", 0.4791, 0.4572, 0.791], ["C", "2i", 0.4974, 0.6894, 0.2246], ["H", "2i", 0.0185, 0.7934, 0.8926], ["H", "2i", 0.0328, 0.0818, 0.3702], ["H", "2i", 0.0923, 0.4869, 0.3224], ["H", "2i", 0.0924, 0.5263, 0.9194], ["H", "2i", 0.1586, 0.0864, 0.9693], ["H", "2i", 0.1449, 0.3999, 0.461], ["H", "2i", 0.1923, 0.8008, 0.6625], ["H", "2i", 0.2275, 0.7037, 0.7954], ["H", "2i", 0.262, 0.4141, 0.34], ["H", "2i", 0.3039, 0.924, 0.8655], ["H", "2i", 0.3205, 0.7964, 0.1339], ["H", "2i", 0.3558, 0.4513, 0.7126], ["H", "2i", 0.3894, 0.7296, 0.4505], ["H", "2i", 0.4172, 0.2803, 0.0745], ["H", "2i", 0.3988, 0.1928, 0.6832], ["H", "2i", 0.4322, 0.7149, 0.6357], ["H", "2i", 0.472, 0.9131, 0.6232], ["O", "2i", 0.2513, 0.0537, 0.1533], ["O", "2i", 0.3468, 0.1834, 0.4109], ["N", "2i", 0.0946, 0.0848, 0.8624], ["Se", "2i", 0.0344, 0.7717, 0.3337]], "relaxed_in": "r²SCAN+rVV10", "starting_structure": "a measured one from the Crystallography Open Database"}, "values": {"sites": {"C1": {"Vzz_1e21_V_per_m2": 1.1, "asymmetry": 0.47}, "C2": {"Vzz_1e21_V_per_m2": 2.77, "asymmetry": 0.63}, "C3": {"Vzz_1e21_V_per_m2": 3.46, "asymmetry": 0.47}, "C4": {"Vzz_1e21_V_per_m2": 0.8, "asymmetry": 0.66}, "C5": {"Vzz_1e21_V_per_m2": 0.65, "asymmetry": 0.14}, "C6": {"Vzz_1e21_V_per_m2": 3.24, "asymmetry": 0.18}, "C7": {"Vzz_1e21_V_per_m2": 3.72, "asymmetry": 0.91}, "C8": {"Vzz_1e21_V_per_m2": 2.13, "asymmetry": 0.79}, "C9": {"Vzz_1e21_V_per_m2": 3.1, "asymmetry": 0.06}, "C10": {"Vzz_1e21_V_per_m2": 2.89, "asymmetry": 0.19}, "C11": {"Vzz_1e21_V_per_m2": 5.04, "asymmetry": 0.12}, "C12": {"Vzz_1e21_V_per_m2": 3.03, "asymmetry": 0.07}, "C13": {"Vzz_1e21_V_per_m2": 3.3, "asymmetry": 0.08}, "H1": {"Vzz_1e21_V_per_m2": 2.64, "asymmetry": 0.03, "isotope": "2H", "quadrupole_coupling_size_MHz": 0.182, "highest_NQR_line_MHz": 0.138}, "H2": {"Vzz_1e21_V_per_m2": 2.53, "asymmetry": 0.06, "isotope": "2H", "quadrupole_coupling_size_MHz": 0.175, "highest_NQR_line_MHz": 0.134}, "H3": {"Vzz_1e21_V_per_m2": 2.7, "asymmetry": 0.04, "isotope": "2H", "quadrupole_coupling_size_MHz": 0.186, "highest_NQR_line_MHz": 0.142}, "H4": {"Vzz_1e21_V_per_m2": 2.85, "asymmetry": 0.05, "isotope": "2H", "quadrupole_coupling_size_MHz": 0.197, "highest_NQR_line_MHz": 0.15}, "H5": {"Vzz_1e21_V_per_m2": 3.04, "asymmetry": 0.19, "isotope": "2H", "quadrupole_coupling_size_MHz": 0.21, "highest_NQR_line_MHz": 0.167}, "H6": {"Vzz_1e21_V_per_m2": 2.75, "asymmetry": 0.04, "isotope": "2H", "quadrupole_coupling_size_MHz": 0.19, "highest_NQR_line_MHz": 0.144}, "H7": {"Vzz_1e21_V_per_m2": 2.78, "asymmetry": 0.04, "isotope": "2H", "quadrupole_coupling_size_MHz": 0.192, "highest_NQR_line_MHz": 0.146}, "H8": {"Vzz_1e21_V_per_m2": 2.78, "asymmetry": 0.03, "isotope": "2H", "quadrupole_coupling_size_MHz": 0.192, "highest_NQR_line_MHz": 0.146}, "H9": {"Vzz_1e21_V_per_m2": 2.79, "asymmetry": 0.05, "isotope": "2H", "quadrupole_coupling_size_MHz": 0.193, "highest_NQR_line_MHz": 0.147}, "H10": {"Vzz_1e21_V_per_m2": 2.8, "asymmetry": 0.03, "isotope": "2H", "quadrupole_coupling_size_MHz": 0.194, "highest_NQR_line_MHz": 0.147}, "H11": {"Vzz_1e21_V_per_m2": 2.82, "asymmetry": 0.07, "isotope": "2H", "quadrupole_coupling_size_MHz": 0.195, "highest_NQR_line_MHz": 0.149}, "H12": {"Vzz_1e21_V_per_m2": 2.86, "asymmetry": 0.06, "isotope": "2H", "quadrupole_coupling_size_MHz": 0.198, "highest_NQR_line_MHz": 0.152}, "H13": {"Vzz_1e21_V_per_m2": 2.76, "asymmetry": 0.09, "isotope": "2H", "quadrupole_coupling_size_MHz": 0.191, "highest_NQR_line_MHz": 0.147}, "H14": {"Vzz_1e21_V_per_m2": 2.86, "asymmetry": 0.09, "isotope": "2H", "quadrupole_coupling_size_MHz": 0.198, "highest_NQR_line_MHz": 0.152}, "H15": {"Vzz_1e21_V_per_m2": 2.84, "asymmetry": 0.05, "isotope": "2H", "quadrupole_coupling_size_MHz": 0.196, "highest_NQR_line_MHz": 0.15}, "H16": {"Vzz_1e21_V_per_m2": 2.77, "asymmetry": 0.1, "isotope": "2H", "quadrupole_coupling_size_MHz": 0.191, "highest_NQR_line_MHz": 0.148}, "H17": {"Vzz_1e21_V_per_m2": 2.76, "asymmetry": 0.1, "isotope": "2H", "quadrupole_coupling_size_MHz": 0.19, "highest_NQR_line_MHz": 0.148}, "O1": {"Vzz_1e21_V_per_m2": -14.4, "asymmetry": 0.11, "isotope": "17O", "quadrupole_coupling_size_MHz": 8.9, "highest_NQR_line_MHz": 2.66}, "O2": {"Vzz_1e21_V_per_m2": 15.3, "asymmetry": 0.34, "isotope": "17O", "quadrupole_coupling_size_MHz": 9.5, "highest_NQR_line_MHz": 2.79}, "N": {"Vzz_1e21_V_per_m2": -6.34, "asymmetry": 0.35, "Vzz_axis": "at 87° to the line to its nearest atom, an H", "isotope": "14N", "quadrupole_coupling_size_MHz": 3.13, "highest_NQR_line_MHz": 2.63}, "Se": {"Vzz_1e21_V_per_m2": -45.5, "asymmetry": 1.0}}}, "ground_state": {"method": "r²SCAN+rVV10", "program": "dft", "energy_above_hull_meV_per_atom": 154, "magnetic_order": "none"}, "notes_on_the_results": {"notes": ["By Löwdin's projections, N's p orbital along the axis of Vzz holds 1.54 electrons, and the two across it 1.24 each on average. These counts move charge from anions to cations, so they compare only between sites with like neighbours, and to about 0.03 electron. In our tests such counts followed large changes of a gradient, but not always those of about 10%.", "Where the asymmetry is near 1, Vzz's sign and axis say little.", "The remaining notes are on the crystal's structure and ground state.", "The crystal's relaxation moved far from the starting structure.", "Its volume ends 8% smaller than in the measured structure from which it began. The calculation leaves out thermal and zero-point expansion."]}, "run_times": {"this_property": ["r²SCAN+rVV10 single point with electric field gradients (68 atoms, 80 k-points): 54 s on 16 vCPUs (Intel Xeon).", "r²SCAN+rVV10 single point (68 atoms, 80 k-points): 77 s on 16 vCPUs (Intel Xeon).", "Together these used 35 vCPU-minutes."]}}